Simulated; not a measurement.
{"formula": "Ag2GaS3", "space_group": "Cc", "property": "Bader charges", "method": {"name": "r²SCAN, with Bader's analysis of the density", "program": "our DFT code", "known_error": "In our tests on over 100 crystals, our DFT code's and VASP's mean charges of an element differed by 0.01 e in the median, and by about 0.3 e at most, in perchlorates, where our DFT code's match a calculation with all the electrons."}, "notes": ["Sites are numbered by element in the order of the structure's list, and are given only where an element's atoms differ by 0.05 e or more.", "A Bader charge is not an oxidation state: in a salt it's usually smaller, and in an alloy it also counts how the atoms share the space.", "Our own script averages the atoms' charges, and gives any maximum of the density on a bond between two like atoms of a non-metal or metalloid to those atoms.", "Electrons between the atoms, as in an electride, count as an atom's unless the density has a maximum there."], "values": {"mean_charges_e": {"Ag": 0.49, "Ga": 1.31, "S": -0.76}, "charges_of_unlike_sites_e": {"S1": -0.71, "S2": -0.73, "S3": -0.85}, "mean_basin_volumes_Å3": {"Ag": 21.1, "Ga": 12.7, "S": 25.6}}, "structure": {"cell": {"a": 6.794, "b": 12.171, "c": 6.678, "beta": 107.46}, "sites": [["Ag", "4a", 0, 0.0896, 0], ["Ag", "4a", 0.0071, 0.2523, 0.5009], ["Ga", "4a", 0.0191, 0.4218, 0.0123], ["S", "4a", 0.368, 0.4181, 0.1146], ["S", "4a", 0.3917, 0.2331, 0.6141], ["S", "4a", 0.3963, 0.0725, 0.149]], "relaxed_in": "r²SCAN", "starting_structure": "a calculated one from the Open Quantum Materials Database"}, "ground_state": {"method": "r²SCAN", "program": "our DFT code", "energy_above_hull_meV_per_atom": 76, "magnetic_order": "none"}, "run_times": {"this_property": ["Our DFT code, r²SCAN single point with Bader charges (12 atoms, 320 k-points): 29 s on 16 vCPUs (AMD EPYC)."]}}